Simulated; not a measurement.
{"formula": "LaBiO4", "space_group": "C2/c", "property": "point defect", "of": {"defect": "O vacancy", "site": ["O", "8f", 0.159, 0.2882, 0.6624]}, "method": {"name": "HSE06 supercell at one k-point, with the atoms held where r²SCAN left them after a search in PBEsol, and corrected for its size", "program": "VASP 6.6.1, with our DFT code for the band gap and the permittivities, and pydefect 0.10.1 for the correction", "known_error": "Seven anion vacancies' levels were 0.5 eV from measured ones on average."}, "notes": ["In such a compound of Bi, HSE06's gap may be too wide as well as too narrow, and the levels' depths err with it.", "The remaining notes are on the crystal's structure and ground state.", "The gap in r²SCAN is typically 20 to 30% too narrow, by our tests."], "caution": "Some of these results are doubtful; see the notes after them.", "structure": {"cell": {"a": 7.433, "b": 11.575, "c": 5.333, "beta": 128.98}, "sites": [["La", "4e", 0, 0.139, 0.25], ["Bi", "4e", 0, 0.5952, 0.25], ["O", "8f", 0.159, 0.2882, 0.6624], ["O", "8f", 0.2306, 0.4706, 0.2215]], "relaxed_in": "r²SCAN", "starting_structure": "a calculated one from the Open Quantum Materials Database"}, "values": {"host_band_gap_eV": 2.45, "stable_charges": [2, 0], "further_charges_may_be_stable": true, "transition_levels": [{"charges": "+2/0", "above_valence_band_eV": 1.32, "below_conduction_band_eV": 1.13}]}, "ground_state": {"method": "r²SCAN", "program": "our DFT code", "energy_above_hull_meV_per_atom": 18, "magnetic_order": "none"}, "notes_on_the_results": {"notes": ["Charges from +2 to 0 were calculated, in a supercell of 60 atoms whose images lie 10.5 Å apart. There, at one mean-value k-point, away from Γ, VASP relaxed seven defect structures with PBEsol, and then, with r²SCAN, the best at each charge that the defect held. A relaxation stops, often at its first step in the second functional, once it is predicted to gain under 4 meV more in the first or 8 meV in the second, and that gain is counted. One that runs out of steps may have up to 50 meV left. The size correction (after Kumagai and Oba) uses a static permittivity of 14 to 22 by axis. Of two sites it is on the one that is lowest at a charge of +2, by 0.09 eV in PBEsol. Its other charges were started only there, and on another site its levels may differ.", "VASP then ran HSE06 on three of the defect's structures and on the perfect cell, with the atoms held. Those are the states that were stable in r²SCAN or might become so, and the hybrid hasn't tested any other charge. The valence-band top is the perfect cell's highest level, moved by r²SCAN's step from its k-point to the true top, and the gap of 2.5 eV is HSE06's by our DFT code. These values leave out spin–orbit coupling, which widens the ground state's gap by 0.03 eV.", "As the Fermi level rises through the gap, the defect's charge goes from +2 to 0. (+2/0) lies 1.32 eV above the valence-band top and 1.13 eV below the conduction-band bottom. It takes more than one electron at once, but there the charge +1 lies 0.00 eV higher, so near that a negative U isn't shown. No negative state was found to be stable in the gap.", "Counting from the valence-band top, the study from r²SCAN's energies, in the same gap, has (+2/+1) at 1.28 eV; (+1/0) at 1.38 eV.", "At a charge of +2, its nearest Bi (at first 2.03 Å away) moves about 0.3 Å outwards, and its 2 nearest La (at first 2.43 Å away) move about 0.15 Å outwards. At a charge of 0, its nearest Bi (at first 2.03 Å away) moves about 0.05 Å inwards, and its 2 nearest La (at first 2.43 Å away) move about 0.15 Å outwards.", "No run was made at a negative charge, since the search stops where PBEsol shows no level of the defect's own for more electrons, so such a state isn't ruled out.", "The remaining notes are on the crystal's structure and ground state.", "The crystal lies 18 meV per atom above another structure of this formula, one from our own calculations in space group P2_1/c."]}, "run_times": {"this_property": ["Our DFT code, r²SCAN single point (12 atoms, 48 k-points): 10 s on 4 vCPUs (AMD EPYC).", "Our DFT code, HSE06 single point with band energies (12 atoms, 90 k-points, bands at 1 k-point): 98 s on 16 vCPUs (AMD EPYC).", "Our DFT code, r²SCAN single point with band energies (12 atoms, 128 k-points, bands at 4 k-points): 13 s on 4 vCPUs (AMD EPYC).", "Our DFT code, r²SCAN DFPT Γ-point phonons, permittivity and Born charges with their ground state (12 atoms, 90 k-points, further k-points of its own for the field's response): 91 s on 16 vCPUs (AMD EPYC).", "pydefect, finite-size charge corrections, 9 runs: 2 to 3 s each on 4 vCPUs, summing to 19 s.", "Its runs, timed or not, include those on the perfect crystal, and the semilocal search for the defect's structures."]}}